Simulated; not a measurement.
{"title": "First ligand exchange, on hydroxylated α-Al₂O₃(0001), with 15.3 bridging OH per nm²: SiMe₃(NEt₂) binds at O–H and loses NEt₂ as HNEt₂", "sort": "first ligand exchange", "process": "Steps of this sort occur in an inhibitor's adsorption for area-selective deposition. These molecules and this surface are one of many combinations that were calculated for comparison, and need not be a working process.", "equation": "O–H* + SiMe₃(NEt₂) → O–SiMe₃* + HNEt₂", "notation": "A star marks what is bound to the surface. Me is methyl and NEt₂ is diethylamido.", "surface": "hydroxylated α-Al₂O₃(0001), with 15.3 bridging OH per nm²", "molecules": ["SiMe₃(NEt₂), (diethylamino)trimethylsilane", "HNEt₂, diethylamine"], "series": [{"series": "on several surfaces: SiMe₃(NEt₂) binds at X–H and loses NEt₂ as HNEt₂", "what_changes": "the surface", "here": "hydroxylated α-Al₂O₃(0001), with 15.3 bridging OH per nm²"}, {"series": "on hydroxylated α-Al₂O₃(0001), with 15.3 bridging OH per nm²: SiMe₃L binds at O–H and loses L as HL", "what_changes": "the ligand L", "here": "NEt₂"}, {"series": "on hydroxylated α-Al₂O₃(0001), with 15.3 bridging OH per nm²: a precursor of Si binds at O–H and loses NEt₂ as HNEt₂", "what_changes": "the rest of the precursor", "here": "SiMe₃(NEt₂)"}], "method": {"slab": "The slab was cut from the bulk crystal, with 4 Al–O₃–Al layers, of which the lowest is held. Each outer Al was replaced by three H. Its back is bare and relaxed. The cell has r²SCAN+rVV10's own lattice constants. For this record DFT relaxed all but the 35 held atoms of the slab's 154 (Al₄₉H₂₁O₈₄), in a periodic cell of 12.58 by 12.58 Å at 120° (1.37 nm²) that is 25 Å high.", "dft": "Plane-wave PAW DFT in our DFT code, with a cutoff of 540 eV (around which the plane waves fade out), the Γ point alone, Gaussian smearing of 0.01 eV and a dipole correction. Each gas is one molecule in a box, at the same cutoff. Structures were converged on r²SCAN+rVV10's own forces, to 0.03 eV/Å unless a doubt says otherwise, by our optimiser, in which a learned potential only chooses the next point. Each energy is then a single point with a search for lower electronic states, magnetic ones included. The values in HSE06-D3(BJ), rev-vdW-DF2, RPBE and ωB97M-V are such single points on r²SCAN+rVV10's structures, and not those methods' own minima or saddles. RPBE has no dispersion term, so can put a state that dispersion binds, as it does a large adsorbed molecule, far too high.", "search": "Paths were searched with the potential PET-MAD (PET-MAD-S 1.6, learned from r²SCAN without spin), with D3(BJ) added. From 9 choices of reacting atoms it relaxed 160 poses with the bonds half made, tried to climb from 32 of them to saddles, and drove the bonds from 20 other starts, and found 22 paths, repeats included. The choices were of these sorts: at an OH bonded to two Al, with that group's own hydrogen; at an OH bonded to two Al, with the proton of a neighbour, an OH bonded to two Al. A second learned potential made 187 further searches for saddles and relaxed 200 poses of the adsorbed gas. The path that is given began as the second potential's proposal. 4 of the lowest paths were then tried in DFT. The record gives one that runs downhill from the gas if there is one, and otherwise the lowest, preferring those without side reactions. Each saddle has a negative curvature in DFT, and was followed down on both sides. A lower path, or another reaction altogether, may exist. Any barrier between the gas and the path's start wasn't searched for in DFT.", "zero_point_terms": "They are harmonic, from the vibrations of 11 atoms at and around the reacting bonds, with all the others held. Each is for r²SCAN+rVV10's own states, and needn't suit a method whose value is between others. None is given for a value whose free molecule isn't wholly among those atoms.", "warnings": "The optimiser's points go through the program's interface for dynamics, which can warn of a trajectory's energy whenever the search jumps to an unrelated structure. A real change of electronic state at a given structure shows against its single point, and is then listed as a doubt."}, "known_errors": ["This sort of step missed our check against measurements. Against 4 measured apparent activation energies, of silanes with silica's OH and of water with Al–CH₃, with zero-point terms added, r²SCAN+rVV10 was off by 0.27 eV on average (31% of their mean size), and too low in 2. On the same structures the error was 0.26 eV (30%) in HSE06-D3(BJ), 0.28 eV (33%) in rev-vdW-DF2, 0.48 eV (56%) in RPBE. Of 5 differences over 0.3 eV between those cases, r²SCAN+rVV10 had the right sign in 3, and was off by 0.45 eV (55%) on average. One reference was measured in supercritical CO₂, and one is our slope through two measured rates. No barrier of a metal precursor, or on a nitride, was checked. As a rough test of energies, one molecule's ligand exchanges in r²SCAN+rVV10 released this share of a whole cycle's measured heat, which includes the film's condensation: 72% for Al₂O₃.", "In 97 random steps of this kind, searched with one potential, a second search with twice the tries found a path more than 0.1 eV lower, or one with no barrier, in 16, where barriers averaged 0.9 eV. Three slower ones hadn't ended, and neither search can find a mechanism that wasn't among its routes.", "On our structures, mostly of non-metals, VASP's single points repeated 133 of r²SCAN+rVV10's barriers to 0.008 eV on average (1% of their mean size), and 159 reaction energies to 0.012 eV (1%). A finer k-mesh moved such values by under 0.01 eV on average (under 1%), and by 0.17 eV at most.", "Energies are electronic ones, extrapolated to no smearing, with no zero-point, thermal or entropy terms and no spin–orbit coupling. They hold for this slab and coverage, and the slab's size wasn't varied for this case."], "reacting_bonds": {"site_and_mechanism": "at an OH bonded to two Al, with that group's own hydrogen", "bonds_to_form": ["H135–N170", "Si155–O114"], "bonds_to_break": ["O114–H135"], "bonds_free_to_break_or_stay": ["Si155–N170"]}, "outcome": "Two saddles were found on the path.", "values": [{"quantity": "barrier", "definition": "The energy of saddle 2 less that of the adsorbed complex. It's the path's largest rise from a minimum to a later saddle. The path itself starts 0.05 eV above the latter, and no barrier between those two was calculated.", "eV": {"r²SCAN+rVV10": 2.14, "HSE06-D3(BJ)": 2.16, "rev-vdW-DF2": 2.08, "RPBE": 2.54, "ωB97M-V": 2.19}, "agreement": "The slab's 4 methods with dispersion span 0.11 eV, or 5% of r²SCAN+rVV10's value.", "zero_point_term_to_add_eV": {"r²SCAN+rVV10": -0.01}}, {"quantity": "saddle's energy from the gas", "definition": "The energy of saddle 2 less that of the reactants apart. It's negative where the saddle lies below the gas's level.", "eV": {"r²SCAN+rVV10": 1.34, "HSE06-D3(BJ)": 1.26, "rev-vdW-DF2": 1.37, "RPBE": 3.08, "ωB97M-V": 1.31}, "agreement": "The slab's 4 methods with dispersion agree on the sign, and span 0.11 eV, or 8% of r²SCAN+rVV10's value. RPBE, without dispersion, has the same sign as r²SCAN+rVV10."}, {"quantity": "reverse barrier", "definition": "The energy of saddle 2 less that of the path's end. It's the largest such rise on the way back from the path's end.", "eV": {"r²SCAN+rVV10": 2.38, "HSE06-D3(BJ)": 2.46, "rev-vdW-DF2": 2.25, "RPBE": 2.53, "ωB97M-V": 2.41}, "agreement": "The slab's 4 methods with dispersion span 0.21 eV, or 9% of r²SCAN+rVV10's value.", "zero_point_term_to_add_eV": {"r²SCAN+rVV10": -0.03}}, {"quantity": "largest rise", "definition": "Each method's own largest rise from one state to a later one, between the reactants and the products, among the states that it calculated. In r²SCAN+rVV10 it's from the adsorbed complex to saddle 2.", "eV": {"r²SCAN+rVV10": 2.14, "HSE06-D3(BJ)": 2.16, "rev-vdW-DF2": 2.08, "RPBE": 3.08, "ωB97M-V": 2.19}, "agreement": "The slab's 4 methods with dispersion span 0.11 eV, or 5% of r²SCAN+rVV10's value.", "zero_point_term_to_add_eV": {"r²SCAN+rVV10": -0.01}}, {"quantity": "adsorption energy", "definition": "The energy of the adsorbed complex less that of the reactants apart. It's negative where the gas binds, before it reacts. Only places near the reacting sites were searched.", "eV": {"r²SCAN+rVV10": -0.8, "HSE06-D3(BJ)": -0.9, "rev-vdW-DF2": -0.7, "RPBE": 0.54, "ωB97M-V": -0.88}, "agreement": "The slab's 4 methods with dispersion agree on the sign, and span 0.20 eV, or 25% of r²SCAN+rVV10's value. RPBE, without dispersion, has the opposite sign to r²SCAN+rVV10."}, {"quantity": "reaction energy", "definition": "The energy of the products apart less that of the reactants apart. It's negative where the step releases energy. The surface after was relaxed from this path's end, and may not be in its lowest form.", "eV": {"r²SCAN+rVV10": -0.57, "HSE06-D3(BJ)": -0.68, "rev-vdW-DF2": -0.46, "RPBE": 0.21, "ωB97M-V": -0.58}, "agreement": "The slab's 4 methods with dispersion agree on the sign, and span 0.22 eV, or 39% of r²SCAN+rVV10's value. RPBE, without dispersion, has the opposite sign to r²SCAN+rVV10."}, {"quantity": "reaction energy to the lowest product found", "definition": "The same equation's energy, to the lowest product of a separate search over sites and conformers, which a learned potential proposed and DFT relaxed. No path to that product was calculated. This case's series take this value. Its route or site, before it relaxed: at an OH bonded to two Al, with the proton of a neighbour, an OH bonded to two Al. In it O114 is bonded to Si155, Al110 and Al100; O124 is bonded to H135, Al110 and Al103; H135 is bonded to O124; Si155 is bonded to O114, C160, C156 and C164.", "eV": {"r²SCAN+rVV10": -0.66, "HSE06-D3(BJ)": -0.75, "rev-vdW-DF2": -0.55, "RPBE": 0.09, "ωB97M-V": -0.7}, "agreement": "The slab's 4 methods with dispersion agree on the sign, and span 0.20 eV, or 30% of r²SCAN+rVV10's value. RPBE, without dispersion, has the opposite sign to r²SCAN+rVV10."}, {"quantity": "reaction energy before anything leaves", "definition": "The energy of the path's end less that of the reactants apart.", "eV": {"r²SCAN+rVV10": -1.04, "HSE06-D3(BJ)": -1.2, "rev-vdW-DF2": -0.88, "RPBE": 0.55, "ωB97M-V": -1.1}, "agreement": "The slab's 4 methods with dispersion agree on the sign, and span 0.32 eV, or 31% of r²SCAN+rVV10's value. RPBE, without dispersion, has the opposite sign to r²SCAN+rVV10."}, {"quantity": "desorption energy of what leaves", "definition": "The energy of the products apart less that of the path's end. It includes the surface's relaxation afterwards, and no barrier to it was searched for.", "eV": {"r²SCAN+rVV10": 0.47, "HSE06-D3(BJ)": 0.52, "rev-vdW-DF2": 0.42, "RPBE": -0.35, "ωB97M-V": 0.52}, "agreement": "The slab's 4 methods with dispersion agree on the sign, and span 0.10 eV, or 21% of r²SCAN+rVV10's value. RPBE, without dispersion, has the opposite sign to r²SCAN+rVV10."}], "notes": ["No rate is given, since the barrier or the vibrations that were calculated don't support one."], "states": {"about": "All of these are r²SCAN+rVV10's, unless a key names another method. An atom's number is its place in the cell, and a bonded neighbour is any atom within about 1.3 times the sum of the covalent radii, which at a saddle can be a mere contact. Energies count from the surface before the step, with any arriving gas far away. An imaginary wavenumber is from DFT's curvature along a direction that the optimiser's model gave, so its size is a lower limit. Stiff vibrations are the harmonic ones above 1300 cm⁻¹, of the atoms around the reacting bonds alone. A slab's gap and edges are those of the whole thin slab at its k-points, surface states and underside included, so they aren't the material's own. Where a molecule has no bound empty level, its LUMO is a state of its box. The dipole is the whole cell's, and is positive where its positive end is on top.", "in_order": [{"state": "the surface before the step", "is": "a minimum", "lengths_Å": {"O114–H135": 0.96}, "stiff_vibrations_per_cm": [3839], "bonded_neighbours_Å": {"O114": "H135 0.96, Al110 1.83, Al100 1.94", "H135": "O114 0.96"}, "bader_charges_e": {"O114": -1.43, "H135": 0.57}, "gap_eV": {"r²SCAN+rVV10": 5.0, "HSE06-D3(BJ)": 5.69}, "band_edges_from_the_vacuum_eV": {"r²SCAN+rVV10": {"highest_filled": -5.57, "lowest_empty": -0.57}, "HSE06-D3(BJ)": {"highest_filled": -6.32, "lowest_empty": -0.63}}, "dipole_e_Å": 0.84}, {"state": "the arriving gas", "is": "a molecule of SiC₇H₁₉N", "lengths_Å": {"Si155–N170": 1.73}, "bonded_neighbours_Å": {"Si155": "N170 1.73, C164 1.87, C160 1.87, C156 1.88", "N170": "C171 1.45, C169 1.46, Si155 1.73"}, "bader_charges_e": {"Si155": 3.02, "N170": -1.53}, "homo_lumo_gap_eV": {"r²SCAN+rVV10": 4.64, "HSE06-D3(BJ)": 5.0}}, {"state": "the adsorbed complex", "is": "a minimum off the path, the lowest that was found with the gas whole, which may lie at another site", "energy_eV": -0.8, "lengths_Å": {"Si155–N170": 1.76, "N170–H144": 2.12, "H157–O129": 2.26}, "stiff_vibrations_per_cm": [3840], "bonded_neighbours_Å": {"O129": "H152 0.97, Al110 1.82, Al101 1.92", "H144": "O124 0.97", "Si155": "N170 1.76, C160 1.87, C156 1.88, C164 1.88", "H157": "C156 1.09", "N170": "C169 1.47, C171 1.47, Si155 1.76"}, "bader_charges_e": {"O129": -1.5, "H144": 0.59, "Si155": 3.0, "H157": 0.07, "N170": -1.5, "sum over the atoms from the gas": 0.01}, "gap_eV": {"r²SCAN+rVV10": 4.53, "HSE06-D3(BJ)": 5.06}, "dipole_e_Å": 0.88}, {"state": "the path's start", "is": "a minimum", "energy_eV": -0.76, "lengths_Å": {"H135–N170": 2.28, "Si155–O114": 3.95, "O114–H135": 0.97, "Si155–N170": 1.76}}, {"state": "saddle 1", "is": "a saddle", "energy_eV": 1.2, "lengths_Å": {"H135–N170": 1.04, "Si155–O114": 2.12, "O114–H135": 2.34, "Si155–N170": 1.94}, "angles_deg": {"O114–H135–N170": 100, "Si155–N170–H135": 106, "H135–O114–Si155": 66, "N170–Si155–O114": 84}, "imaginary_wavenumber_per_cm": 103, "stiff_vibrations_per_cm": [1360, 1546, 3023], "bonded_neighbours_Å": {"O114": "Al110 1.83, Si155 2.12", "H135": "N170 1.04", "Si155": "C164 1.89, C160 1.89, C156 1.97, N170 1.94, O114 2.12", "N170": "H135 1.04, C169 1.49, C171 1.51, Si155 1.94"}, "bader_charges_e": {"O114": -1.58, "H135": 0.49, "Si155": 2.96, "N170": -1.29}, "gap_eV": {"r²SCAN+rVV10": 4.5, "HSE06-D3(BJ)": 5.0}, "dipole_e_Å": 0.52, "other_bonds_since_the_reactants": "Al100–O114 parted"}, {"state": "intermediate 1", "is": "a minimum", "energy_eV": 1.19, "lengths_Å": {"H135–N170": 1.04, "Si155–O114": 1.94, "O114–H135": 2.35, "Si155–N170": 1.97}, "other_bonds_since_the_reactants": "Al100–O114 parted"}, {"state": "saddle 2", "is": "a saddle", "energy_eV": 1.34, "lengths_Å": {"H135–N170": 1.03, "Si155–O114": 1.77, "O114–H135": 2.53, "Si155–N170": 2.41}, "angles_deg": {"O114–H135–N170": 95, "Si155–N170–H135": 100, "H135–O114–Si155": 78, "N170–Si155–O114": 83}, "imaginary_wavenumber_per_cm": 128, "stiff_vibrations_per_cm": [1543, 3301], "bonded_neighbours_Å": {"O114": "Si155 1.77, Al110 1.89", "H135": "N170 1.03", "Si155": "O114 1.77, C164 1.91, C160 1.92, C156 1.95", "N170": "H135 1.03, C169 1.48, C171 1.49"}, "bader_charges_e": {"O114": -1.64, "H135": 0.45, "Si155": 2.95, "N170": -1.12}, "gap_eV": {"r²SCAN+rVV10": 4.24, "HSE06-D3(BJ)": 4.78}, "dipole_e_Å": 0.25, "other_bonds_since_the_reactants": "Al100–O114 parted"}, {"state": "the path's end", "is": "a minimum", "energy_eV": -1.04, "lengths_Å": {"H135–N170": 1.01, "Si155–O114": 1.67, "O114–H135": 5.65, "Si155–N170": 5.69}, "stiff_vibrations_per_cm": [1471, 3515], "bonded_neighbours_Å": {"O114": "Si155 1.67, Al110 1.87, Al100 2.23", "H135": "N170 1.01", "Si155": "O114 1.67, C164 1.88, C160 1.88, C156 1.88", "N170": "H135 1.01, C171 1.45, C169 1.46"}, "bader_charges_e": {"O114": -1.68, "H135": 0.37, "Si155": 3.04, "N170": -1.08}, "gap_eV": {"r²SCAN+rVV10": 4.39, "HSE06-D3(BJ)": 5.04}, "dipole_e_Å": 0.47}, {"state": "the surface after the step", "is": "a minimum", "lengths_Å": {"Si155–O114": 1.67}, "bonded_neighbours_Å": {"O114": "Si155 1.67, Al110 1.87, Al100 2.23", "Si155": "O114 1.67, C164 1.87, C160 1.88, C156 1.88"}, "bader_charges_e": {"O114": -1.68, "Si155": 3.04}, "gap_eV": {"r²SCAN+rVV10": 5.27, "HSE06-D3(BJ)": 5.96}, "band_edges_from_the_vacuum_eV": {"r²SCAN+rVV10": {"highest_filled": -5.93, "lowest_empty": -0.66}, "HSE06-D3(BJ)": {"highest_filled": -6.69, "lowest_empty": -0.73}}, "dipole_e_Å": 0.57}, {"state": "the leaving gas", "is": "a molecule of C₄H₁₁N", "lengths_Å": {"H135–N170": 1.02}, "stiff_vibrations_per_cm": [1469, 3472], "bonded_neighbours_Å": {"H135": "N170 1.02", "N170": "H135 1.02, C169 1.45, C171 1.45"}, "bader_charges_e": {"H135": 0.33, "N170": -1.04}, "homo_lumo_gap_eV": {"r²SCAN+rVV10": 5.14, "HSE06-D3(BJ)": 5.57}}]}, "structures": {"about": "Positions in Å of the reacting groups and the atoms that hold them, with the vacuum along +z. The slab is periodic in its plane, so two bonded atoms may be printed a cell apart. The minima and saddles are r²SCAN+rVV10's.", "the path's start": "Al100 1.80 5.18 11.39; Al110 2.67 7.82 11.71; O114 1.48 6.74 12.63; H135 1.77 6.56 13.54; Si155 0.73 7.73 16.39; C156 0.68 7.84 18.26; H157 1.68 7.99 18.68; H158 0.25 6.96 18.73; H159 0.07 8.70 18.56; C160 1.33 9.38 15.75; H161 0.53 10.11 15.87; H162 2.19 9.75 16.32; H163 1.60 9.33 14.69; C164 -0.99 7.34 15.77; H165 -1.00 7.00 14.74; H166 -1.60 8.25 15.85; H167 -1.47 6.57 16.38; C168 4.23 5.70 15.70; C169 3.20 6.62 16.34; N170 1.83 6.47 15.82; C171 1.36 5.09 15.77; C172 1.28 4.35 17.10; H173 5.23 6.00 16.02; H174 4.09 4.66 16.00; H175 4.18 5.74 14.62; H176 3.24 6.48 17.43; H177 3.50 7.66 16.16; H178 0.36 5.11 15.32; H179 2.01 4.53 15.08; H180 2.25 4.32 17.60; H181 0.57 4.83 17.78; H182 0.96 3.32 16.94", "saddle 1": "Al100 1.82 5.09 11.25; Al110 2.55 7.75 11.93; O114 1.51 6.91 13.17; H135 2.47 5.00 14.13; Si155 1.69 7.00 15.28; C156 1.86 7.00 17.25; H157 2.89 6.99 17.63; H158 1.30 6.24 17.80; H159 1.44 7.97 17.55; C160 3.09 8.28 15.20; H161 2.88 9.00 16.01; H162 4.03 7.81 15.50; H163 3.21 8.84 14.28; C164 -0.16 7.35 15.34; H165 -0.74 6.72 14.67; H166 -0.34 8.38 15.02; H167 -0.54 7.24 16.36; C168 3.99 3.42 15.64; C169 3.46 4.82 15.89; N170 2.21 5.14 15.13; C171 1.10 4.15 15.40; C172 0.83 3.78 16.85; H173 4.91 3.29 16.22; H174 3.29 2.65 15.95; H175 4.25 3.28 14.59; H176 3.26 4.98 16.95; H177 4.20 5.56 15.59; H178 0.19 4.58 14.97; H179 1.33 3.27 14.81; H180 1.72 3.45 17.38; H181 0.38 4.59 17.41; H182 0.13 2.94 16.84", "saddle 2": "Al100 1.83 5.07 11.22; Al110 2.58 7.77 11.95; O114 1.62 6.96 13.35; H135 2.29 4.66 14.15; Si155 1.72 7.20 15.10; C156 1.99 6.87 17.01; H157 3.02 6.65 17.31; H158 1.34 6.11 17.45; H159 1.73 7.82 17.48; C160 3.15 8.47 15.20; H161 2.95 9.10 16.08; H162 4.07 7.93 15.46; H163 3.32 9.12 14.35; C164 -0.10 7.74 15.36; H165 -0.77 7.06 14.83; H166 -0.30 8.74 14.99; H167 -0.37 7.72 16.42; C168 3.66 2.97 15.66; C169 3.18 4.39 15.92; N170 2.02 4.81 15.13; C171 0.80 3.99 15.38; C172 0.49 3.64 16.82; H173 4.46 2.71 16.36; H174 2.86 2.24 15.80; H175 4.07 2.87 14.65; H176 2.96 4.52 16.98; H177 3.99 5.09 15.69; H178 -0.05 4.55 14.97; H179 0.86 3.07 14.79; H180 1.30 3.09 17.30; H181 0.26 4.51 17.43; H182 -0.39 2.99 16.83", "the path's end": "Al100 1.82 5.15 11.38; Al110 2.66 7.81 11.77; O114 1.55 6.78 12.87; H135 0.75 1.46 14.57; Si155 1.63 6.73 14.53; C156 1.53 5.01 15.29; H157 2.26 4.32 14.86; H158 0.53 4.55 15.27; H159 1.77 5.12 16.35; C160 3.18 7.47 15.29; H161 3.00 7.58 16.36; H162 4.06 6.83 15.19; H163 3.40 8.47 14.90; C164 0.20 7.68 15.29; H165 -0.77 7.28 14.96; H166 0.22 8.75 15.08; H167 0.25 7.54 16.38; C168 2.80 -0.05 15.99; C169 1.90 1.17 16.26; N170 0.63 1.22 15.55; C171 -0.23 0.05 15.66; C172 -0.72 -0.17 17.08; H173 3.71 0.02 16.59; H174 2.30 -0.98 16.28; H175 3.10 -0.13 14.95; H176 1.70 1.23 17.33; H177 2.44 2.08 16.00; H178 -1.08 0.23 14.99; H179 0.25 -0.88 15.31; H180 0.10 -0.43 17.75; H181 -1.20 0.74 17.46; H182 -1.45 -0.99 17.11"}, "run_times": ["search for the step's paths with the learned potential PET-MAD and D3(BJ) (182 atoms): 6,797 s on 16 vCPUs (Intel Xeon).", "first guesses at the step's saddles with the learned potential PET-MAD and D3(BJ) (182 atoms): 1,292 s on 16 vCPUs (AMD EPYC).", "searches for saddles and their ends with a learned potential, and not DFT, 3 runs (182 atoms): 52 to 187 s each on one shared H100.", "turning groups about their bonds, with no energies: 5 s on 4 vCPUs (AMD EPYC).", "relaxations with a learned potential, and not DFT, 2 runs (166 to 182 atoms): 26 to 44 s each on one shared H100.", "checks of the proposed structures with the learned potential PET-MAD and D3(BJ), 2 runs (182 atoms): 114 to 279 s each on 8 vCPUs (AMD EPYC).", "r²SCAN+rVV10 relaxation in our DFT code, with the learned potential PET-MAD choosing the steps, 11 runs (154 to 182 atoms): 34 to 87 s each on 16 vCPUs (AMD EPYC, Intel Xeon).", "r²SCAN+rVV10 single point in our DFT code, with a search for lower electronic states, 16 runs (154 to 182 atoms): 48 to 104 s each on 16 vCPUs (AMD EPYC).", "r²SCAN+rVV10 relaxation of a molecule in our DFT code, with the learned potential PET-MAD choosing the steps, 3 runs (16 to 28 atoms): 21 to 74 s each on 8 vCPUs (AMD EPYC).", "r²SCAN+rVV10 single point of a molecule in our DFT code, with a search for lower electronic states, 3 runs (16 to 28 atoms): 25 to 45 s each on 8 vCPUs (AMD EPYC).", "r²SCAN+rVV10 search for saddles and their ends in our DFT code, with the learned potential PET-MAD choosing the steps, 2 runs (182 atoms): 1,552 to 2,011 s each on 16 vCPUs (AMD EPYC).", "search for the lowest product with the learned potential PET-MAD and D3(BJ) (182 atoms): 615 s on 16 vCPUs (AMD EPYC).", "rev-vdW-DF2 single point in our DFT code, with a search for lower electronic states, 2 runs (154 to 166 atoms): 30 to 54 s each on 16 vCPUs (AMD EPYC).", "RPBE single point in our DFT code, with a search for lower electronic states, 2 runs (154 to 166 atoms): 27 to 41 s each on 16 vCPUs (AMD EPYC).", "HSE06-D3(BJ) single point in our DFT code, with a search for lower electronic states (166 atoms): 20 s on one H200.", "ωB97M-V single point in our DFT code, with a search for lower electronic states, 2 runs (154 to 166 atoms): 21 to 26 s each on one H200.", "rev-vdW-DF2 single point of a molecule in our DFT code, with a search for lower electronic states, 2 runs (16 to 28 atoms): 37 to 60 s each on 8 vCPUs (AMD EPYC).", "RPBE single point of a molecule in our DFT code, with a search for lower electronic states, 2 runs (16 to 28 atoms): 20 to 25 s each on 8 vCPUs (AMD EPYC).", "HSE06-D3(BJ) single point of a molecule in our DFT code, with a search for lower electronic states (28 atoms): 13 s on one H200.", "ωB97M-V single point of a molecule in our DFT code, with a search for lower electronic states (28 atoms): 16 s on one H200.", "HSE06-D3(BJ) single point of a molecule in our DFT code, with a search for lower electronic states (16 atoms): 29 s on 8 vCPUs (AMD EPYC).", "ωB97M-V single point of a molecule in our DFT code, with a search for lower electronic states (16 atoms): 116 s on 8 vCPUs (AMD EPYC).", "HSE06-D3(BJ) single point in our DFT code, with a search for lower electronic states (154 atoms): 18 s on one H100.", "rev-vdW-DF2 single points on 5 structures in our DFT code, with a search for lower electronic states (182 atoms): 314 s on 16 vCPUs (AMD EPYC).", "RPBE single points on 5 structures in our DFT code, with a search for lower electronic states (182 atoms): 229 s on 16 vCPUs (AMD EPYC).", "HSE06-D3(BJ) single points on 5 structures in our DFT code, with a search for lower electronic states (182 atoms): 73 s on one H200.", "ωB97M-V single points on 5 structures in our DFT code, with a search for lower electronic states (182 atoms): 146 s on one H200.", "r²SCAN+rVV10 force constants by finite differences in our DFT code, 6 runs (154 to 182 atoms): 274 to 1,049 s each on 16 vCPUs (AMD EPYC, Intel Xeon).", "r²SCAN+rVV10 force constants by finite differences in our DFT code, 2 runs (16 to 28 atoms): 147 to 618 s each on 8 vCPUs (AMD EPYC)."]}